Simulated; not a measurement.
{"material": "amorphous Pb₄₀Bi₃₅Ga₂₅ oxide", "nominal_atomic_percent": {"Bi": 15.22, "Ga": 10.87, "O": 56.52, "Pb": 17.39}, "how_its_cells_were_made": "The learned potential PET-MAD-S 1.6 cooled 6 melts of about 100 atoms (starting temperature 3800 to 4300 K) at 84 to 96 K/ps, with its pressure corrected to DFT's, to 45% of their starting temperature, and then to 300 K in a few ps. VASP, in r²SCAN+rVV10 without spin, then relaxed each glass's atoms and volume at 0 K. Springs kept the hot anions from pairing. So fast a quench leaves more disorder than a real glass has, and the composition may really crystallise or unmix.", "cells": 6, "density": {"method": "The volume that VASP's r²SCAN+rVV10 gave after the learned potential's quench.", "known_error": "It was 4% from the measured density (root mean square) in 45 oxide glasses and dense films.", "g_per_cm3": 7.75}, "thermal_conductivity": {"method": "Calculated by the harmonic theory of Allen and Feldman, in r²SCAN+rVV10 without spin, by our plane-wave PAW DFT code. That relaxed each cell's atoms again at its volume, to 0.003 eV/Å, and found its force constants by perturbation theory, at 500 eV and Γ. They were interpolated to 4×4×4 wavevectors, with the long-ranged forces of the Born charges. A mode's diffusivity sums its couplings to the others by the heat flux, and we gave that sum's delta function a Gaussian's standard deviation of 0.69 to 0.75 meV, which is four spacings of the lower half of the modes. The modes have Bose–Einstein statistics, and the structure is frozen at every temperature. Anharmonicity, the long free paths of sound waves, any electrons' heat and a film's interfaces are left out.", "known_error": "It usually reads low, and it failed its check on films. For about 55 bulk oxide glasses at room temperature, it gave a median 0.8 of the measured value, and 0.65 to 1.1 for eight in ten. About a quarter of those were measured as diffusivities, which we multiplied by our own heat capacities. For 19 oxide and nitride films the median was 0.8 too, but that range was 0.5 to 1.6, and it predicted the changes between one laboratory's films no better than assuming none. In–Zn and In–Ga–Zn oxides read 0.45 to 0.75, and no oxide of Hf or Zr could be checked. Other temperatures are nearly unchecked, and the cold values can be much lower still, as Si₃N₄'s was at 100 K.", "numerical_tests": "In tests on three to fourteen oxide cells each, other k-points, a higher cutoff or HSE06 moved the value at 300 K by under 2%. Twice the atoms moved Al₂O₃'s by 2%, and SiO₂'s by −1 ± 8%. VASP's force constants, with our own sum, agreed within 3% in two cells.", "cautions": ["Some of these results are doubtful; see the notes after them."], "at_300_k_w_per_m_k": 0.39, "its_standard_error_over_the_cells": 0.01, "by_cell_at_300_k_w_per_m_k": {"1": 0.397, "2": 0.416, "3": 0.348, "4": 0.425, "5": 0.379, "6": 0.377}, "thermal_diffusivity_at_300_k_mm2_per_s": 0.204, "by_temperature_w_per_m_k": {"100 K": 0.239, "150 K": 0.3, "200 K": 0.342, "250 K": 0.371, "300 K": 0.39, "400 K": 0.414, "500 K": 0.427, "600 K": 0.434}, "notes_on_the_results": {"cautions": ["In cells 1, 2 and 5, some interpolated modes away from Γ are imaginary, and are left out."]}}, "minimum_thermal_conductivity": {"method": "Cahill and Pohl's formula, for comparison, with the speeds of sound from Voigt's averages of VASP's r²SCAN+rVV10 elastic constants. For those a learned potential proposed how the ions follow a strain.", "known_error": "For about 75 oxides and nitrides, the value at 300 K was a median 1.0 times the measured one, and 0.7 to 1.6 for eight in ten. Such cells' Young's moduli average about a fifth under the measured ones, so the speeds are probably a tenth low.", "longitudinal_and_transverse_speeds_km_per_s": [2.62, 1.39], "at_300_k_w_per_m_k": 0.43, "at_high_temperature_w_per_m_k": 0.44}, "thermodynamics": {"method": "Our harmonic sums over the same r²SCAN+rVV10 modes of our DFT code, at constant volume.", "known_error": "They weren't checked against measurements. They leave out anharmonicity, expansion, the glass transition and the configurational entropy.", "heat_capacity_j_per_g_k": {"100 K": 0.14, "150 K": 0.181, "200 K": 0.211, "250 K": 0.232, "300 K": 0.246, "400 K": 0.264, "500 K": 0.274, "600 K": 0.28}, "vibrational_entropy_at_300_k_j_per_k_and_mole_of_atoms": 29.7, "zero_point_energy_mev_per_atom": 50.6}, "vibrations": {"method": "Our sums over the same harmonic r²SCAN+rVV10 modes and Allen–Feldman diffusivities of our DFT code, with the cells pooled. A participation ratio is 1 where all atoms share a mode's energy equally.", "known_error": "They weren't checked against measurements. In four cells of various glasses, VASP's wavenumbers agreed within about 5 cm⁻¹ (root mean square). So small a cell describes the lowest band poorly, and overstates a localised mode's participation ratio.", "columns": ["per cent of the modes", "their mean diffusivity in mm²/s", "per cent of the conductivity at 300 K", "their mean participation ratio at Γ", "per cent of the infrared intensity at Γ, by the Born charges of every cell"], "by_wavenumber_per_cm": {"0 to 50": [9.8, 0.333, 19.0, 0.24, 0.7], "50 to 100": [16.8, 0.206, 20.1, 0.26, 1.9], "100 to 150": [11.7, 0.166, 11.0, 0.33, 4.2], "150 to 200": [8.6, 0.179, 8.6, 0.31, 5.8], "200 to 250": [7.8, 0.193, 8.0, 0.28, 7.2], "250 to 300": [6.6, 0.2, 6.8, 0.25, 10.3], "300 to 350": [5.7, 0.197, 5.4, 0.21, 10.1], "350 to 400": [5.6, 0.195, 4.9, 0.19, 12.4], "400 to 450": [5.1, 0.214, 4.6, 0.19, 11.4], "450 to 500": [4.9, 0.217, 4.1, 0.17, 11.2], "500 to 550": [4.3, 0.201, 3.1, 0.16, 7.0], "550 to 600": [3.7, 0.168, 2.0, 0.14, 6.5], "600 to 650": [4.0, 0.13, 1.5, 0.11, 5.2], "650 to 700": [3.1, 0.095, 0.8, 0.09, 4.1], "700 to 750": [1.7, 0.042, 0.2, 0.04, 1.4], "750 to 800": [0.6, 0.004, 0.0, 0.02, 0.4], "800 to 850": [0.1, 0.004, 0.0, 0.02, 0.1]}}, "dielectric_response": {"method": "Perturbation theory in r²SCAN+rVV10 by our DFT code, on a shifted 2×2×2 mesh, with the ions' part from the harmonic modes at Γ. One soft mode can dominate that part in a cell, so these are medians over every cell.", "known_error": "These weren't themselves checked against measurements. In 356 oxide cells both constants were a median 2% above those of a method in VASP, whose static constant erred by about 25% against measured oxides. That one was 1.6 to 1.8 times too high for five of nine films with much La or Zr, and only 0.4 to 0.6 of the four highest measured constants, those of Nb₂O₅, SrTa₂O₆, LaLuO₃ and a bismuth borate.", "electronic_dielectric_constant": 4.84, "static_dielectric_constant": 21.7, "mean_born_charges_e": {"Bi": 3.69, "Ga": 2.97, "O": -2.42, "Pb": 2.81}}, "run_times": ["r²SCAN+rVV10 relaxation, perturbation theory with a field and Allen–Feldman sums in our DFT code, 6 runs (99 to 101 atoms): 875 to 989 s each on 16 vCPUs (AMD EPYC)."]}